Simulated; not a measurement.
{"material": "HfGe₂ on InAlAs₂(001)", "family": "semiconductors under one contact", "design": {"semiconductor": "InAlAs2", "face": "(001)", "contact": "HfGe2"}, "name": "HfGe₂ on InAlAs₂(001)", "semiconductor": "InAlAs2", "semiconductor_face": "(001)", "contact": "HfGe2", "contact_structure": "C49", "contact_space_group": "Cmcm", "spin": "none, so any magnetic order is left out", "terminating_element": null, "segregated_element": null, "method": "Periodic cells of alternating semiconductor and contact, each with two interfaces and its own orientation of the contact, which takes the strain. The learned potential PET-MAD chose each cell's endings and arrangement. Our DFT code then relaxed all but the semiconductor's middle in r²SCAN (PAW, 480 eV). A barrier joins r²SCAN's Fermi level to the bulk's HSE06 band edges through the electrostatic potential in that middle, with spin–orbit coupling in the valence edge. It and the interface energy are means of the cell's two interfaces. The interface energy is against the bulk semiconductor and the strained contact, whose strain energy is the learned potential's, at the chemical potentials given, which are in the middle of any range that is left free, and against the pure element for any added atoms. That with no reservoir has each cell at the potentials that favour it least, of those that the two crystals allow with the difference between the two mixed elements held as given. A relaxation has settled once its forces are under 0.12 eV/Å and the next step promises under 0.03 eV, or once they are under 0.35 eV/Å and two steps have gained under 0.03 eV.", "check_against_measurements": {"summary": "The calculated electron barriers were compared with 84 published values, for cleanly laid metals and a few silicides on 16 semiconductors, and their difference between two semiconductors under one contact was 0.42 eV off (root mean square), or 0.38 eV without two partly finished cases. Diamond, SiC, GaN and ZnO were then set aside, as their barriers had been 0.6 to 1.2 eV off in separate checks of changing the contact, and on the other eleven it was 0.30 eV off, against 0.58 eV for predicting none, with barriers that were 0.16 eV too low on average, and nearly 0.4 eV on ZnS, ZnTe and CdTe. The difference between two contacts on one III–V crystal was worse than predicting none, and so was that between two nitrides or other such compounds on Si or Ge. On Ge, counting a later comparison, six of the seven contacts that were calculated under 0.35 eV measure 0.49 to 0.60. The ordered alloys, InAs, GaSb, AlSb, AlP, BP, BAs, BeTe, CdSe, the polar faces of CdS, compound contacts on any of these but Si and Ge, hole barriers, interface energies and the effect of changing the face are unchecked.", "properties": {"electron barrier": {"bar": "missed, with an error in a change of 0.42 eV, against a bar of 0.40 and 1.50 for predicting no change, once two partly finished cases are counted", "least_change_taken_as_resolved": "0.45 eV"}}, "failed": {"a barrier's change between two contacts on one III–V crystal": "an error in a change of 0.22 eV, against a bar of 0.40 and 0.17 for predicting no change", "a barrier's change between two nitrides or other such compounds on Si or Ge": "an error in a change of 0.36 eV, against a bar of 0.40 and 0.26 for predicting no change"}}, "notes": ["arsenic's chemical potential is against its layers as r²SCAN relaxed them, which lie much further apart than in grey arsenic", "every interface is clean and at 0 K; the search lets the outer 3 to 4 Å of each crystal mix, which for a reactive metal can take up most or all of the contact, as that may be only 11 Å thick", "the search is short and can miss the lowest arrangement, and the barriers have no image lowering or band bending", "the k-mesh is shifted to leave out the zone's centre, so states at a band's very edge aren't sampled; a negative barrier means that the Fermi level lies in the band, and its size is rough", "VASP supplied the band edges' small steps from the k-mesh to the true extrema, and the spin–orbit shift", "the two mixed elements' chemical potentials differ as the energies of formation of InAs and AlAs do, or as nearly as the contact allows", "InAlAs₂ is an ordered crystal, which stands for the alloy with equal parts"], "caution": "Some of these results are doubtful; see the notes after them.", "electron_barrier_eV": 0.66, "hole_barrier_eV": 0.7, "hse06_band_gap_eV": 1.36, "interface_energy_J_per_m2": -0.16, "interface_energy_with_no_reservoir_J_per_m2": 0.52, "values_are": "means over the cells", "cells_without_a_result": 0, "barrier_standard_error_eV": 0.14, "barrier_standard_error_is": "from the 0.14 eV by which such a contact's cells usually scatter", "chemical_potentials_against_the_elements_eV": {"In": -0.37, "Al": -0.85, "As": -0.37, "Hf": -0.72, "Ge": -0.36}, "cells": [{"contact_face": "(010)", "contact_strains_percent": [-0.8, -1.9], "area_angstrom2": 69.1, "formula": "Al16As38Ge30Hf20In16", "electron_barrier_eV": 0.66, "hole_barrier_eV": 0.7, "interface_energy_J_per_m2": -0.16, "k_mesh": [4, 4, 1], "largest_force_eV_per_angstrom": 0.038, "relaxation_settled": true, "thickest_mixed_layer_angstrom": 0.0, "contact_atoms": 50, "contact_atoms_over_3.6_angstrom_from_the_semiconductors": 29, "structure_from_the_learned_potential": {"lattice_angstrom": [[8.311, 0.0, 0.0], [0.0, 8.311, 0.0], [4.125, -0.023, 38.567]], "species": ["Ge", "Ge", "Ge", "Ge", "Ge", "Ge", "Ge", "Ge", "Ge", "Ge", "Hf", "Hf", "Hf", "Hf", "Hf", "As", "As", "As", "As", "As", "In", "In", "In", "In", "As", "As", "As", "As", "Al", "Al", "Al", "Al", "As", "As", "As", "As", "In", "In", "In", "In", "As", "As", "As", "As", "Al", "Al", "Al", "Al", "As", "As", "As", "As", "In", "In", "In", "In", "As", "As", "As", "As", "Al", "Al", "Al", "Al", "As", "As", "As", "As", "In", "In", "In", "In", "As", "As", "As", "As", "Al", "Al", "Al", "Al", "As", "As", "As", "As", "As", "Hf", "Hf", "Hf", "Hf", "Hf", "Ge", "Ge", "Ge", "Ge", "Ge", "Ge", "Ge", "Ge", "Ge", "Ge", "Hf", "Hf", "Hf", "Hf", "Hf", "Ge", "Ge", "Ge", "Ge", "Ge", "Ge", "Ge", "Ge", "Ge", "Ge", "Hf", "Hf", "Hf", "Hf", "Hf"], "cartesian_positions_angstrom": [[2.102, 4.169, -15.504], [6.259, 0.014, -15.485], [1.278, 1.669, -15.484], [2.929, 6.67, -15.482], [3.766, 0.842, -15.478], [0.441, 7.494, -15.477], [4.606, 3.35, -15.474], [7.913, 4.989, -15.473], [5.421, 5.824, -15.466], [7.096, 2.513, -15.467], [2.945, 2.52, -13.344], [1.259, 5.814, -13.339], [7.923, 0.852, -13.329], [4.595, 7.481, -13.327], [6.259, 4.165, -13.236], [5.441, 1.638, -12.394], [7.071, 6.695, -12.393], [3.683, 4.99, -12.381], [0.522, 3.34, -12.375], [2.1, 0.015, -12.214], [2.238, 6.253, -10.293], [1.924, 2.072, -10.283], [6.122, 2.721, -10.083], [6.355, 5.612, -10.09], [4.014, 2.173, -8.615], [0.15, 6.151, -8.614], [8.215, 2.005, -8.611], [4.259, 6.319, -8.618], [-0.004, -0.068, -7.271], [0.05, 4.097, -7.244], [4.162, 8.389, -7.272], [4.113, 4.229, -7.245], [6.234, 0.0, -5.918], [6.236, 4.156, -5.934], [2.08, 0.0, -5.919], [2.082, 4.156, -5.866], [6.233, 6.233, -4.298], [6.233, 2.078, -4.298], [2.078, 6.233, -4.298], [2.078, 2.078, -4.298], [0.0, 6.233, -2.695], [0.0, 2.078, -2.695], [4.156, 6.233, -2.695], [4.156, 2.078, -2.695], [0.0, 0.0, -1.348], [0.0, 4.156, -1.348], [4.156, 8.311, -1.348], [4.156, 4.156, -1.348], [6.233, 0.0, 0.0], [6.233, 4.156, 0.0], [2.078, 0.0, 0.0], [2.078, 4.156, 0.0], [6.233, 6.233, 1.603], [6.233, 2.078, 1.603], [2.078, 6.233, 1.603], [2.078, 2.078, 1.603], [0.0, 6.233, 3.206], [0.0, 2.078, 3.206], [4.156, 6.233, 3.206], [4.156, 2.078, 3.206], [0.0, 0.0, 4.554], [0.0, 4.156, 4.554], [4.156, 8.311, 4.554], [4.156, 4.156, 4.554], [6.233, -0.006, 5.904], [6.234, 4.148, 5.941], [2.077, -0.005, 5.937], [2.077, 4.15, 5.847], [2.215, 2.132, 7.492], [1.938, 6.167, 7.49], [6.049, 6.247, 7.535], [6.414, 2.049, 7.542], [8.153, 6.521, 9.092], [4.309, 1.768, 9.097], [3.955, 5.92, 9.168], [0.202, 2.373, 9.174], [3.447, 8.055, 10.356], [0.708, 0.229, 10.356], [8.202, 4.531, 10.51], [4.258, 3.76, 10.509], [6.23, 4.141, 12.125], [1.244, 5.682, 12.363], [2.912, 2.594, 12.367], [7.857, 0.78, 12.435], [4.602, 7.498, 12.44], [2.074, 8.295, 13.245], [7.07, 6.623, 13.35], [5.392, 1.656, 13.35], [0.437, 3.27, 13.387], [3.716, 5.006, 13.386], [7.886, 4.962, 15.49], [0.417, 7.451, 15.485], [3.733, 0.827, 15.485], [4.579, 3.32, 15.492], [1.259, 1.635, 15.492], [2.894, 6.647, 15.492], [5.405, 5.802, 15.5], [7.057, 2.477, 15.5], [6.232, 8.297, 15.502], [2.076, 4.139, 15.529], [6.23, 4.137, 17.678], [1.239, 5.804, 17.674], [7.897, 0.807, 17.662], [4.564, 7.467, 17.662], [2.91, 2.471, 17.674], [7.059, 6.633, 18.417], [2.075, 8.292, 18.421], [0.413, 3.302, 18.412], [5.403, 1.641, 18.417], [3.736, 4.972, 18.411], [5.393, 5.808, 20.174], [0.409, 7.472, 20.174], [7.061, 2.484, 20.174], [3.733, 0.82, 20.174], [2.071, 4.146, 20.163], [6.227, 8.301, 20.911], [1.242, 1.655, 20.923], [7.892, 4.979, 20.915], [4.56, 3.313, 20.914], [2.899, 6.636, 20.923]]}, "structure_relaxed_in_r2scan": {"lattice_angstrom": [[8.311, 0.0, 0.0], [0.0, 8.311, 0.0], [4.13, -0.026, 38.598]], "species": ["Ge", "Ge", "Ge", "Ge", "Ge", "Ge", "Ge", "Ge", "Ge", "Ge", "Hf", "Hf", "Hf", "Hf", "Hf", "As", "As", "As", "As", "As", "In", "In", "In", "In", "As", "As", "As", "As", "Al", "Al", "Al", "Al", "As", "As", "As", "As", "In", "In", "In", "In", "As", "As", "As", "As", "Al", "Al", "Al", "Al", "As", "As", "As", "As", "In", "In", "In", "In", "As", "As", "As", "As", "Al", "Al", "Al", "Al", "As", "As", "As", "As", "In", "In", "In", "In", "As", "As", "As", "As", "Al", "Al", "Al", "Al", "As", "As", "As", "As", "As", "Hf", "Hf", "Hf", "Hf", "Hf", "Ge", "Ge", "Ge", "Ge", "Ge", "Ge", "Ge", "Ge", "Ge", "Ge", "Hf", "Hf", "Hf", "Hf", "Hf", "Ge", "Ge", "Ge", "Ge", "Ge", "Ge", "Ge", "Ge", "Ge", "Ge", "Hf", "Hf", "Hf", "Hf", "Hf"], "cartesian_positions_angstrom": [[2.101, 4.166, -15.493], [6.257, 0.01, -15.485], [1.282, 1.666, -15.485], [2.921, 6.667, -15.484], [3.768, 0.838, -15.481], [0.434, 7.494, -15.48], [4.605, 3.342, -15.468], [7.909, 4.99, -15.466], [5.422, 5.826, -15.473], [7.093, 2.506, -15.473], [2.943, 2.528, -13.352], [1.262, 5.806, -13.346], [7.922, 0.844, -13.34], [4.592, 7.488, -13.341], [6.257, 4.166, -13.262], [5.461, 1.649, -12.41], [7.051, 6.682, -12.405], [3.68, 5.012, -12.387], [0.528, 3.318, -12.379], [2.1, 0.012, -12.218], [2.229, 6.246, -10.292], [1.925, 2.064, -10.282], [6.122, 2.715, -10.1], [6.356, 5.611, -10.103], [4.019, 2.166, -8.609], [0.142, 6.153, -8.604], [8.217, 2.006, -8.614], [4.251, 6.31, -8.623], [-0.006, -0.063, -7.269], [0.051, 4.094, -7.244], [4.163, 8.378, -7.274], [4.108, 4.225, -7.247], [6.233, 0.0, -5.906], [6.234, 4.156, -5.928], [2.079, 0.001, -5.911], [2.08, 4.156, -5.857], [6.233, 6.233, -4.298], [6.233, 2.078, -4.298], [2.078, 6.233, -4.298], [2.078, 2.078, -4.298], [0.0, 6.233, -2.695], [0.0, 2.078, -2.695], [4.156, 6.233, -2.695], [4.156, 2.078, -2.695], [0.0, 0.0, -1.348], [0.0, 4.156, -1.348], [4.156, 8.311, -1.348], [4.156, 4.156, -1.348], [6.233, 0.0, 0.0], [6.233, 4.156, 0.0], [2.078, 0.0, 0.0], [2.078, 4.156, 0.0], [6.233, 6.233, 1.603], [6.233, 2.078, 1.603], [2.078, 6.233, 1.603], [2.078, 2.078, 1.603], [0.0, 6.233, 3.206], [0.0, 2.078, 3.206], [4.156, 6.233, 3.206], [4.156, 2.078, 3.206], [0.0, 0.0, 4.554], [0.0, 4.156, 4.554], [4.156, 8.311, 4.554], [4.156, 4.156, 4.554], [6.233, -0.003, 5.902], [6.233, 4.151, 5.942], [2.078, -0.004, 5.945], [2.078, 4.152, 5.841], [2.208, 2.144, 7.486], [1.947, 6.158, 7.485], [6.053, 6.252, 7.531], [6.413, 2.05, 7.533], [8.166, 6.517, 9.067], [4.3, 1.779, 9.067], [3.966, 5.916, 9.153], [0.189, 2.38, 9.154], [3.452, 8.059, 10.35], [0.704, 0.235, 10.349], [8.214, 4.544, 10.497], [4.25, 3.751, 10.498], [6.232, 4.144, 12.1], [1.212, 5.683, 12.377], [2.94, 2.601, 12.376], [7.884, 0.766, 12.438], [4.58, 7.519, 12.439], [2.075, 8.298, 13.295], [7.05, 6.64, 13.365], [5.413, 1.644, 13.365], [0.458, 3.275, 13.407], [3.694, 5.008, 13.406], [7.88, 4.96, 15.499], [0.413, 7.458, 15.498], [3.738, 0.825, 15.497], [4.583, 3.323, 15.499], [1.259, 1.633, 15.504], [2.892, 6.65, 15.504], [5.403, 5.809, 15.507], [7.06, 2.474, 15.507], [6.231, 8.297, 15.512], [2.076, 4.142, 15.532], [6.231, 4.142, 17.684], [1.239, 5.811, 17.67], [7.896, 0.814, 17.669], [4.566, 7.471, 17.669], [2.912, 2.473, 17.67], [7.061, 6.637, 18.439], [2.075, 8.298, 18.445], [0.415, 3.309, 18.431], [5.401, 1.647, 18.439], [3.736, 4.975, 18.431], [5.397, 5.802, 20.196], [0.414, 7.466, 20.2], [7.067, 2.479, 20.197], [3.74, 0.815, 20.2], [2.076, 4.14, 20.187], [6.232, 8.296, 20.94], [1.248, 1.649, 20.949], [7.899, 4.972, 20.949], [4.565, 3.309, 20.949], [2.906, 6.632, 20.95]]}}], "notes_on_the_results": {"notes": ["in cell 1 the two interfaces together are rich in the semiconductor's anions, as the search could choose among a face's endings and add atoms; a real contact with fewer to draw on could have another barrier", "a negative interface energy may mean that the two crystals gain by reacting, or may come from where a free chemical potential was put in its range. The barrier is that of the arrangements found, and another search could give a different one", "the search could add or remove atoms at the chemical potentials given, as if from a reservoir, and the interface energy includes what that gained; had the two crystals been their only source, with pure elements left over or the alloy's proportions shifted, the same cells would give 0.52 J/m², or less if those elements reacted in turn", "along (001) this ordered alloy is a stack of pure planes, and the search tried only three of each face's four endings, so which parent compound's layer meets the contact, and a surplus of up to a plane, may come from that limit or from only a slight preference"]}, "run_times": ["structure search with the learned potential PET-MAD (120 atoms): 908 s on 16 vCPUs (AMD EPYC).", "r²SCAN relaxation in our DFT code (120 atoms): 290 s on 16 vCPUs (Intel Xeon).", "r²SCAN single point in our DFT code (120 atoms): 1,323 s on 16 vCPUs (Intel Xeon)."]}